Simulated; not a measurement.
{"formula": "GeAsP", "space_group": "P2_1", "property": "large polarons", "method": {"name": "r²SCAN+rVV10, by Fröhlich's model and Feynman's solution of it, from the band masses, the Born charges and the vibrations at Γ, with the response to a field in r²SCAN", "program": "dft", "known_error": "In our tests on six simple semiconductors and halides, the electrons' coupling lay within 20% of the value that follows from measurements in five (listed by Devreese, arXiv:cond-mat/0004497) and was half of it in CuCl (whose measured phonon we took from memory), and holes, edges of d or f bands and compounds of Pb, Bi or Po weren't tested."}, "notes": ["Spin–orbit coupling is left out. Where an edge is made of the levels of As, other than s levels, it can change that carrier's mass severalfold, and the other values change with the mass.", "Masses are in electron masses, at the polar phonons' energy from each band edge, and α is the Fröhlich coupling. The model leaves out short-range forces, which can trap a carrier whatever its α.", "Here k is in the reciprocal vectors of the cell that is given."], "caution": "Some of these results are doubtful; see the notes after them.", "values": {"electron_frohlich_coupling": 0.051, "electron_polaron_binding_meV": 1.6, "electron_polaron_mass_m_e": 0.27, "hole_frohlich_coupling": null, "hole_polaron_binding_meV": null, "hole_polaron_mass_m_e": null, "mean_longitudinal_polar_phonon_meV": 30}, "structure": {"cell": {"a": 5.103, "b": 5.104, "c": 5.177, "beta": 89.97}, "sites": [["Ge", "2a", 0.2452, 0, 0.0001], ["As", "2a", 0.4068, 0.6559, 0.2918], ["P", "2a", 0.0837, 0.3329, 0.2686]], "relaxed_in": "r²SCAN+rVV10", "starting_structure": "a calculated one from the Alexandria database"}, "ground_state": {"method": "r²SCAN+rVV10", "program": "dft", "energy_above_hull_meV_per_atom": 23, "magnetic_order": "none"}, "notes_on_the_results": {"notes": ["ε∞ is 12.08 and ε₀ is 12.8, and 1/ε∞ − 1/ε₀, as a mean over directions, is 0.00446. The longitudinal polar modes that screen most lie between 15 and 46 meV. One mean stands for them only roughly.", "Electrons, at a point near k = (0.26, 0.26, 0): the conductivity mass is 0.27, and α uses ⟨√m⟩² = 0.28. Summed over the polar modes, α is 0.05, and with a mean phonon of 30 meV the length √(ħ/2mω) is 21.3 Å. The polaron is bound by 1.6 meV, and its mass is 0.27.", "Holes, at a point near k = (0.29, 0, 0.02): the conductivity mass is 0.41, and α uses ⟨√m⟩² = 0.44. Summed over the polar modes, α is 0.07, and with a mean phonon of 30 meV the length √(ħ/2mω) is 17.0 Å. The polaron is bound by 2.0 meV, and its mass is 0.41. By direction and band, the masses run from about 0.26 to 0.84 or more, so one mass stands for them only roughly. None of these numbers for the holes counts as a value, since in r²SCAN+rVV10 another valley at a point near k = (0, 0.28, 0), or a flat stretch of the band, lies within 0.05 eV of their edge, and the model leaves that out.", "With so narrow a calculated gap, ε∞ and a light band's mass can be far off, and the polarons' values with them.", "The remaining notes are on the crystal's structure and ground state.", "At its size, the gap in r²SCAN+rVV10 is typically 20 to 40% too narrow, by our tests, and can be under half the real one."]}, "run_times": {"this_property": ["r²SCAN+rVV10 finite-difference Γ-point phonons with their ground state (6 atoms, 108 k-points): 44 s on 16 vCPUs (AMD EPYC).", "r²SCAN DFPT permittivity and Born charges with their ground state (6 atoms, 108 k-points, 400-point k-mesh for the density and further k-points of its own for the field's response): 38 s on 16 vCPUs (AMD EPYC).", "r²SCAN+rVV10 single point with band energies, 2 runs (6 atoms, 90 k-points): 8 s (bands at 197 k-points) and 10 s (bands at 393 k-points) on 16 vCPUs (AMD EPYC).", "r²SCAN+rVV10 single point with band energies, 4 runs (6 atoms, 90 k-points): from 7 s (bands at 1 k-point) to 9 s (bands at 24 k-points) on 4 vCPUs (AMD EPYC), summing to 31 s.", "Together these used 29 vCPU-minutes."]}}